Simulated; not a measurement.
{"formula": "TbDy2YN4", "space_group": "P2/m", "property": "band gap", "method": {"name": "HSE06, without phonons or spin–orbit coupling", "program": "our DFT code", "known_error": "In our tests on six semiconductors with 4f electrons in the core, HSE06's gap was narrower than the measured one, mostly an edge of absorption, by 0.35 eV on average and by up to 0.6."}, "notes": ["Real 4f levels can lie within the gap, and absorb light below it.", "The remaining notes are on the crystal's structure and ground state.", "Tb and Dy are calculated as trivalent, with their 4f electrons held in the core, so those moments and levels are left out. Their PAW files are pslibrary's, regenerated with an added f projector that was set by agreement with VASP."], "values": {"band_gap_eV": 0.89, "gap_type": "direct", "valence_top_at": "Γ", "conduction_bottom_at": "Γ", "least_direct_gap_eV": 0.89}, "structure": {"cell": {"a": 6.001, "b": 3.464, "c": 6.001, "beta": 109.47}, "sites": [["Tb", "1a", 0, 0, 0], ["Dy", "1f", 0, 0.5, 0.5], ["Dy", "1g", 0.5, 0, 0.5], ["Y", "1e", 0.5, 0.5, 0], ["N", "2m", 0.2502, 0, 0.7491], ["N", "2n", 0.2509, 0.5, 0.2513]], "relaxed_in": "r²SCAN", "starting_structure": "a calculated one from the Alexandria database"}, "ground_state": {"method": "r²SCAN", "program": "our DFT code", "energy_above_hull_meV_per_atom": 1, "band_gap_eV": 0.4, "magnetic_order_without_4f_moments": "none"}, "run_times": {"this_property": ["Our DFT code, HSE06 single point with band energies (8 atoms, 128 k-points, bands at 1 k-point): 93 s on 16 vCPUs (Intel Xeon)."]}}